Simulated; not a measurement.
{"material": "amorphous Si₀.₉B₀.₁O₁.₉₅ on 4H-SiC", "family": "amorphous insulators on GaN and silicon carbide", "design": {"channel": "4H-SiC", "host": "Si", "guest": "B", "share": 0.1, "nitrogen": 0}, "what": "one cell of amorphous Si₀.₉B₀.₁O₁.₉₅", "formula": "B4O78Si36", "method": "Quenched from the melt with the learned potential PET-MAD, which also gave the vibrations, and relaxed with its cell in r²SCAN (our DFT code). The gap with vibrations is from one snapshot, so its difference from the gap at rest is noisy. A gap is at Γ. It passes over one filled level for every 20 anions, and up to as many empty ones that are spread over fewer than ten atoms. The optical permittivity is from r²SCAN in VASP.", "check_against_measurements": {"summary": "Barriers for holes were compared with 18 photoemission values from three groups, mostly of simple oxides on GaN. A change of insulator within one group's values was 0.63 eV off, against 1.03 eV for predicting no change, but among the metal oxides alone it was hardly better than predicting no change. Barriers for electrons failed the same check (1.6 eV off, no better than no change), and oxynitrides, the interface's own dipole and the other properties are unchecked.", "properties": {"barrier for holes": {"bar": "missed, with an error in a change of 0.63 eV, where 0.5 was allowed and predicting no change gives 1.03", "least_change_taken_as_resolved": "0.65 eV"}}, "failed": {"barrier for electrons": "an error in a change of 1.63 eV, against a bar of 0.50 and 1.60 for predicting no change"}}, "known_limit": "Against 12 measured cases on GaN and SiC, ten of this method's conduction edges were within about 0.8 eV, as often high as low. MgO's was about 3 eV too low, and that of an oxide of Al and Ti 1.5 eV too high. So a change in the barrier for electrons between insulators was no better than predicting none.", "caveats": ["By our own rule, a cell is partly crystallised if its cations' strongest Bragg peak is over half a perfect crystal's. Glassy ones have 0.15 to 0.4 of it, and some lie between.", "The hybrid's gaps of these glasses can miss those of real films by about 2 eV either way. Silica's is 9.9 eV against a measured 8.9 (Afanas'ev and Stesmans, 2000), and MgO's barriers on GaN are 2.3 eV for holes and 0.1 for electrons, against a measured 1.2 and 2.8 (Supardan and colleagues, 2019)."], "quench_ps": 13.8, "partly_crystallised": false, "density_g_cm3": 2.28, "optical_permittivity_zz": 2.165, "gap_ev": {"r2scan": 6.621, "hse06": 8.609, "dielectric_dependent_pbe0": 10.716, "dielectric_dependent_pbe0_with_vibrations": 9.446}, "cations": {"B": {"anions_around": 3.0, "median_bond_angstrom": 1.37}, "Si": {"anions_around": 4.0, "median_bond_angstrom": 1.622}}, "largest_force_left_ev_angstrom": 0.035, "structure_from_learned_potential": {"lattice_angstrom": [[11.878, 0.0, 0.0], [0.0, 11.878, 0.0], [0.0, 0.0, 11.878]], "sites_fractional": [["O", 0.5935, 0.2935, 0.5276], ["Si", 0.9821, 0.1235, 0.4917], ["Si", 0.7361, 0.833, 0.3504], ["B", 0.6758, 0.1634, 0.031], ["O", 0.2383, 0.8372, 0.7783], ["O", 0.6845, 0.9586, 0.3685], ["O", 0.815, 0.562, 0.016], ["O", 0.4627, 0.2044, 0.7854], ["O", 0.9419, 0.4377, 0.6092], ["Si", 0.7491, 0.7358, 0.5831], ["O", 0.0833, 0.5948, 0.6166], ["Si", 0.0127, 0.5325, 0.3024], ["O", 0.8525, 0.4877, 0.8062], ["O", 0.4705, 0.9458, 0.4252], ["Si", 0.1966, 0.2442, 0.1855], ["Si", 0.5825, 0.8665, 0.7383], ["O", 0.3654, 0.0081, 0.7749], ["Si", 0.064, 0.4734, 0.5579], ["O", 0.9783, 0.7332, 0.089], ["Si", 0.1337, 0.1649, 0.9613], ["O", 0.0591, 0.7788, 0.4671], ["O", 0.0599, 0.5056, 0.4266], ["O", 0.3452, 0.3435, 0.6971], ["O", 0.5686, 0.8427, 0.0714], ["O", 0.0713, 0.1377, 0.5987], ["O", 0.5848, 0.5594, 0.3538], ["Si", 0.3801, 0.0163, 0.5011], ["O", 0.2503, 0.6452, 0.372], ["Si", 0.312, 0.6387, 0.4923], ["O", 0.1809, 0.2591, 0.0497], ["O", 0.6856, 0.6003, 0.1894], ["O", 0.5905, 0.808, 0.8597], ["Si", 0.4105, 0.3702, 0.2255], ["O", 0.0073, 0.5776, 0.9293], ["O", 0.4582, 0.8276, 0.6898], ["O", 0.6528, 0.0504, 0.0276], ["O", 0.7275, 0.4502, 0.629], ["O", 0.9298, 0.4245, 0.2821], ["Si", 0.4689, 0.0832, 0.7266], ["Si", 0.0568, 0.1203, 0.7359], ["O", 0.0466, 0.8035, 0.8959], ["O", 0.5428, 0.0088, 0.2142], ["O", 0.0714, 0.9909, 0.7739], ["Si", 0.4977, 0.2672, 0.4345], ["Si", 0.2452, 0.0369, 0.3018], ["O", 0.5022, 0.3436, 0.3213], ["B", 0.4477, 0.3096, 0.7401], ["Si", 0.5483, 0.5975, 0.4803], ["Si", 0.1029, 0.8595, 0.7865], ["O", 0.5892, 0.2347, 0.0606], ["O", 0.1853, 0.6661, 0.9932], ["O", 0.662, 0.4206, 0.0468], ["O", 0.3002, 0.9365, 0.5784], ["Si", 0.5427, 0.751, 0.9727], ["O", 0.9812, 0.2223, 0.3955], ["O", 0.9191, 0.2373, 0.1752], ["Si", 0.9371, 0.7593, 0.2162], ["Si", 0.0656, 0.8891, 0.3876], ["O", 0.5406, 0.1448, 0.3876], ["O", 0.4767, 0.3923, 0.1088], ["O", 0.2112, 0.057, 0.9926], ["O", 0.3101, 0.0913, 0.4096], ["Si", 0.8997, 0.4947, 0.9339], ["Si", 0.1079, 0.7239, 0.582], ["O", 0.798, 0.7978, 0.4699], ["Si", 0.2531, 0.5861, 0.2503], ["Si", 0.306, 0.9853, 0.0598], ["O", 0.8175, 0.8215, 0.2406], ["O", 0.3707, 0.3011, 0.486], ["O", 0.4396, 0.6778, 0.4777], ["O", 0.926, 0.3694, 0.9847], ["O", 0.3272, 0.2625, 0.2139], ["O", 0.6449, 0.6631, 0.5438], ["O", 0.4098, 0.7181, 0.9675], ["O", 0.6949, 0.8288, 0.6689], ["Si", 0.3378, 0.8936, 0.7044], ["Si", 0.841, 0.5091, 0.6724], ["O", 0.1371, 0.189, 0.8246], ["O", 0.245, 0.7239, 0.5745], ["O", 0.3194, 0.0038, 0.1944], ["O", 0.3309, 0.4754, 0.2555], ["O", 0.5812, 0.0045, 0.7441], ["Si", 0.6886, 0.5539, 0.0626], ["O", 0.4458, 0.0976, 0.5909], ["Si", 0.2989, 0.3807, 0.5733], ["B", 0.577, 0.3487, 0.0716], ["O", 0.3094, 0.5126, 0.5413], ["Si", 0.822, 0.1767, 0.674], ["O", 0.5392, 0.3784, 0.7358], ["Si", 0.5611, 0.0159, 0.348], ["O", 1.0, 0.1559, 0.9898], ["O", 0.1575, 0.1249, 0.2438], ["O", 0.8365, 0.6446, 0.6403], ["O", 0.9997, 0.9995, 0.4379], ["Si", 0.9823, 0.2978, 0.2795], ["O", 0.7816, 0.2001, 0.007], ["O", 0.7107, 0.2282, 0.709], ["Si", 0.2958, 0.7277, 0.0414], ["O", 0.313, 0.6727, 0.1646], ["O", 0.9258, 0.1593, 0.7585], ["O", 0.0508, 0.7998, 0.6772], ["O", 0.1125, 0.3285, 0.2493], ["Si", 0.0527, 0.6954, 0.9799], ["O", 0.4333, 0.0074, 0.0159], ["O", 0.1589, 0.3749, 0.5778], ["B", 0.6353, 0.6358, 0.2853], ["O", 0.6071, 0.6334, 0.9898], ["O", 0.6352, 0.7457, 0.3213], ["Si", 0.6049, 0.3959, 0.6174], ["O", 0.1924, 0.9266, 0.3597], ["O", 0.5252, 0.4879, 0.5536], ["O", 0.9346, 0.6428, 0.2885], ["Si", 0.5502, 0.9784, 0.0827], ["O", 0.1222, 0.5562, 0.2213], ["O", 0.857, 0.1327, 0.5508], ["Si", 0.9057, 0.2437, 0.0379], ["O", 0.2638, 0.8584, 0.0465], ["O", 0.0234, 0.8513, 0.2652]]}, "structure_after_r2scan": {"lattice_angstrom": [[12.075, 0.393, 0.146], [0.393, 11.858, 0.322], [0.146, 0.322, 11.733]], "sites_fractional": [["O", 0.593, 0.2874, 0.5285], ["Si", 0.9808, 0.13, 0.4871], ["Si", 0.7353, 0.8333, 0.3377], ["B", 0.6781, 0.163, 0.0384], ["O", 0.2351, 0.8285, 0.7771], ["O", 0.6843, 0.9616, 0.3501], ["O", 0.8124, 0.5684, 0.0094], ["O", 0.4598, 0.1891, 0.7864], ["O", 0.9441, 0.4323, 0.6079], ["Si", 0.7403, 0.7325, 0.5749], ["O", 0.0744, 0.5929, 0.6139], ["Si", 0.0188, 0.5393, 0.3049], ["O", 0.863, 0.4951, 0.8046], ["O", 0.4815, 0.9405, 0.4299], ["Si", 0.2021, 0.2542, 0.1688], ["Si", 0.5803, 0.8528, 0.7421], ["O", 0.3544, 0.999, 0.7774], ["Si", 0.0654, 0.4703, 0.5614], ["O", 0.9885, 0.7304, 0.0935], ["Si", 0.1284, 0.1724, 0.9568], ["O", 0.0538, 0.783, 0.4649], ["O", 0.069, 0.496, 0.426], ["O", 0.3464, 0.3418, 0.706], ["O", 0.5603, 0.8485, 0.0687], ["O", 0.0643, 0.1364, 0.5955], ["O", 0.5933, 0.5611, 0.3615], ["Si", 0.3831, 0.0092, 0.4998], ["O", 0.2472, 0.6501, 0.3719], ["Si", 0.3097, 0.6349, 0.4918], ["O", 0.1782, 0.2684, 0.0319], ["O", 0.7171, 0.5925, 0.2083], ["O", 0.6007, 0.7861, 0.8633], ["Si", 0.4101, 0.3756, 0.2193], ["O", 0.0126, 0.5716, 0.9393], ["O", 0.4581, 0.8171, 0.7015], ["O", 0.6473, 0.0542, 0.0277], ["O", 0.7294, 0.4477, 0.6373], ["O", 0.9361, 0.4408, 0.2784], ["Si", 0.4572, 0.0711, 0.729], ["Si", 0.049, 0.1205, 0.7348], ["O", 0.0421, 0.7976, 0.8934], ["O", 0.5268, 0.0164, 0.2114], ["O", 0.0688, 0.9901, 0.7767], ["Si", 0.4987, 0.2659, 0.4385], ["Si", 0.2471, 0.0318, 0.2954], ["O", 0.496, 0.3429, 0.3198], ["B", 0.4477, 0.3004, 0.7462], ["Si", 0.5491, 0.5928, 0.4893], ["Si", 0.1011, 0.8559, 0.7841], ["O", 0.5954, 0.2421, 0.067], ["O", 0.1921, 0.6638, 0.9873], ["O", 0.679, 0.4177, 0.0768], ["O", 0.3047, 0.9285, 0.5778], ["Si", 0.5424, 0.7478, 0.9828], ["O", 0.9911, 0.2336, 0.393], ["O", 0.9157, 0.2488, 0.1827], ["Si", 0.9434, 0.7679, 0.217], ["Si", 0.0585, 0.8964, 0.3837], ["O", 0.5396, 0.1428, 0.3898], ["O", 0.4857, 0.4067, 0.1078], ["O", 0.2096, 0.0642, 0.9894], ["O", 0.315, 0.0808, 0.398], ["Si", 0.9034, 0.4988, 0.9339], ["Si", 0.1031, 0.722, 0.5809], ["O", 0.7919, 0.7945, 0.4601], ["Si", 0.2511, 0.5944, 0.2503], ["Si", 0.3039, 0.9828, 0.0509], ["O", 0.8196, 0.8276, 0.2282], ["O", 0.3719, 0.2944, 0.4929], ["O", 0.4345, 0.6704, 0.479], ["O", 0.9198, 0.3686, 0.9845], ["O", 0.3291, 0.2761, 0.1929], ["O", 0.6352, 0.6685, 0.5441], ["O", 0.4144, 0.7179, 0.9653], ["O", 0.6898, 0.8245, 0.6634], ["Si", 0.3362, 0.8857, 0.7086], ["Si", 0.84, 0.5051, 0.6697], ["O", 0.1217, 0.1922, 0.8167], ["O", 0.2377, 0.7161, 0.5758], ["O", 0.3123, 0.977, 0.1891], ["O", 0.3297, 0.4807, 0.2547], ["O", 0.5701, 0.9902, 0.7509], ["Si", 0.7005, 0.5514, 0.0824], ["O", 0.4375, 0.088, 0.5911], ["Si", 0.3001, 0.376, 0.5799], ["B", 0.5881, 0.3558, 0.0832], ["O", 0.3104, 0.506, 0.5387], ["Si", 0.8206, 0.1905, 0.6673], ["O", 0.537, 0.3634, 0.7456], ["Si", 0.5585, 0.0174, 0.3438], ["O", 0.001, 0.1584, 0.9992], ["O", 0.1722, 0.1332, 0.2312], ["O", 0.832, 0.6391, 0.6283], ["O", 0.989, 0.0068, 0.4349], ["Si", 0.9861, 0.3105, 0.2731], ["O", 0.786, 0.1897, 0.0209], ["O", 0.7091, 0.2499, 0.6983], ["Si", 0.2952, 0.7294, 0.0312], ["O", 0.3068, 0.6839, 0.1624], ["O", 0.916, 0.1616, 0.7569], ["O", 0.0507, 0.8026, 0.6758], ["O", 0.1118, 0.3359, 0.2316], ["Si", 0.0578, 0.6882, 0.9815], ["O", 0.4276, 0.0176, 0.0104], ["O", 0.1634, 0.3719, 0.5896], ["B", 0.6498, 0.6341, 0.2931], ["O", 0.6002, 0.6296, 0.0287], ["O", 0.641, 0.7473, 0.3138], ["Si", 0.6173, 0.3753, 0.6303], ["O", 0.1822, 0.9344, 0.363], ["O", 0.5365, 0.4812, 0.5669], ["O", 0.9433, 0.6561, 0.3033], ["Si", 0.5425, 0.9854, 0.0794], ["O", 0.1252, 0.5661, 0.2207], ["O", 0.8547, 0.1498, 0.5441], ["Si", 0.9013, 0.2442, 0.0453], ["O", 0.2632, 0.8624, 0.0211], ["O", 0.0194, 0.8636, 0.2605]]}, "run_times": ["r²SCAN and HSE06 on the channel's crystal in our DFT code (8 atoms): 8 s on 16 vCPUs (Intel Xeon).", "melt, quench and vibrations of the glass with PET-MAD, 6 runs (118 atoms): 2,269 to 2,342 s each on 4 vCPUs (AMD EPYC).", "r²SCAN relaxation of the glass in our DFT code, 6 runs (118 atoms): 123 to 298 s each on 16 vCPUs (AMD EPYC).", "levels of the glass in our DFT code, once with HSE06 and twice with dielectric-dependent PBE0, 6 runs (118 atoms): 240 to 403 s each on 16 vCPUs (AMD EPYC, Intel Xeon).", "melt and quench of the insulator on the channel with PET-MAD, 10 runs (289 atoms): 617 to 1,754 s each on 16 vCPUs (AMD EPYC, Intel Xeon).", "r²SCAN relaxation of the stack in our DFT code, 10 runs (385 atoms): 186 to 475 s each on 16 vCPUs (Intel Xeon)."]}